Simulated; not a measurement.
{"film": "Ir", "face": "Ir(111)", "precursor": "Ir(acac)3", "co_reactants": ["HCOOH"], "abbreviations": {"Hacac": "acetylacetone (enol), C5H8O2", "acac": "acetylacetonate, C5H7O2"}, "about": "A calculated cycle of thermal atomic layer deposition (ALD), in growth on one face of the film itself, so it says nothing of nucleation on another material. Its values are calculated, and use a measurement only where they say so. The precursor and the process may never have been tried, and volatility wasn't calculated. * marks an adsorbed species, (g) a gas and (s) a solid. Formulas show which atoms are joined, and no multiple bonds.", "caveat": "In rev-vdW-DF2's tests of this slab with Cl, CO and an adatom, a finer k-mesh than the energies' moved an energy of adsorption by up to 0.02 eV (1.0%), a wider cell (where the site was the same) by 0.05 eV (2.3%), and more held layers by 0.06 eV (2.9%), where the percentages are of those energies' mean size.", "series": ["Thermal ALD on Ir(111) with HCOOH, in which the metal's precursor changes", "Thermal ALD on Ir(111) from Ir(acac)3, in which the co-reactant changes", "Thermal ALD from Ir(acac)3 and HCOOH, in which the film or its face changes"], "conditions": "Ir(acac)3 at 10 Pa for 2 s, then HCOOH at 100 Pa for 10 s, each followed by 5 s in vacuum.", "method": {"slab": "The slab was cut from the crystal at rev-vdW-DF2's lattice (a = 3.859 Å), and is 11.1 Å thick, with its lowest 67% of atoms held.", "dft": "Plane-wave PAW DFT in our DFT code. Each adsorbed fragment and each step was calculated alone on a slab about 11 to 14 Å wide. Learned potentials proposed poses and paths, and rev-vdW-DF2 gave the structures and the adsorbates' harmonic vibrations. r²SCAN+rVV10, optB88-vdW and RPBE are single points on those. optB88-vdW is close kin to rev-vdW-DF2, so their agreement shows little. RPBE has no dispersion, and can leave a molecule unbound on those structures, which acts as a false barrier to its landing, so its kinetics means little for bulky precursors.", "network": "The steps were listed by rule: the loss of each ligand, the scissions of small fragments, chosen transfers of H and of ligands, and the ways to volatile products. A step outside that list may be faster. A metal complex or silane that any of our cycles doses is taken only in the pose in which it lands, even where a step makes it on the face. Some have a form that is lower by 0.2 to about 2 eV, so such a step can be far too slow. A larger ligand breaks down only by the one or two routes that a rough search with the learned potential PET-MAD found easiest, and takes H in one order. That choice matters: for one Ru precursor, adding other cycles' carbon fragments cut the growth 7 to 600 times, and the precursor's own deposition thousands of times.", "rates": "Harmonic transition-state theory, on the adsorbates' own modes less a saddle's lowest, with those under 50 cm⁻¹ raised to that, and ideal gases with their full entropy. There's no tunnelling, and equivalent paths count once. Diffusion and a molecule's landing in its adsorbed state are assumed to have no barrier. An atom joins or leaves a solid, with no barrier, as a bare adatom. On a flat face a lone one usually lies well above the solid, so the last ligand may leave more easily at a real step or island. A metal atom can also do so with one of the face's O, as at a kink, and in a further run with one halogen. Either can give etching, which may or may not be real. Where DFT's layers of a compound film's own elements, or of Al or Zn, gather into islands, atoms also pass straight between those and the solids, which can speed etching as well as growth, though a step's values are a lone adatom's. Other atoms first have to leave theirs.", "simulation": "Our own mean-field rate equations, with 15 sites a nm² and nothing fitted to measurements, ran from the clean face for up to 100 cycles. Residues can go on building up for thousands, so even a growth that isn't marked as still changing may later fall, or stop. By-products never return, one with a metal, Si or B but no C or H leaves no faster than its vapour pressure in that functional allows (where it isn't also a reactant, and the calculated solids and 100 Pa of O2 can make it up; RPBE's is often many powers of ten above the others', and can give false etching), and the face keeps its structure. In a cycle, residues stay on top and block the face, and a solid that their chemical potentials favour is only noted. The precursor was also run by itself, on the steps that all its cycles on this face share, and once more with its metal's carbides, nitrides, oxides and phosphides free to grow and one atomic layer of the film within reach. Any carbon of its own can also become graphite, with no barrier, in a third such run, and in no other. In those three its own O, and its N except on a nitride, are crowded as its other fragments are. No other solid has a surface of its own, so the model can miss the growth of an oxide that ends a real window. The cycles ended sooner only where they repeated exactly, or were very slow to integrate. Any others are marked as still changing if their deposit varied by over 5% plus 0.005 atoms a nm² in the last 30, unless they swing. A swing's mean can depend on the time steps. Bare foreign adatoms that are under 1e-20 a site name no solid, unless the face also holds islands of them, or bare carbon chains.", "crowding": "A fragment's binding weakens as in DFT's layers of it, or of one with the same two or more atoms other than H, and steeply beyond the densest, which a small cell can make too sharp for a large ligand. Any other, and NH3, is raised by the layer's spreading pressure times its van der Waals footprint, and if it's volatile by at most its binding. Any attraction in DFT's layers is left out, unless single atoms gather into islands. A gas with a calculated vapour pressure counts as volatile above 1e-4 Pa, a sharp switch that can itself start or stop the growth. Only this cycle's own layers lend their curves, so another cycle on this face may crowd the same fragment differently. A molecule that may lie on top of the layer takes almost no room, so one that evaporates slowly can pile up past a layer. A metal complex's saddle is raised as its reactants are, and any other by the mean of its two sides. There are no hydrogen bonds between unlike species, so NH3 and H2O are hindered too much. In 5678 of our rev-vdW-DF2 calculations of a fragment or a saddle in a layer of another, made after this rule was chosen, the mean rise was 0.52 eV, and 0.80 eV by this rule, whose mean error was 0.50 eV (77% of the rises' mean size). 40% of those layers were of O, CO, Cl or F, and 75% on pure metals. A full layer can jam, since a step's products need their whole size in it, which can give a false lack of growth. Growth can be very sensitive to those sizes: making one residue 7% smaller cut one cycle's a hundredfold, and giving fragments that differ only in H their own sizes, in place of one, moved some onsets by over 200 K, in several functionals alike. The model also assumes that H crowds only H, that bare metal atoms crowd only each other, that a co-reactant's own O, N, halogen, Si, B, Al or Zn species crowd only each other (but for O beside a halide or oxide precursor), and that all the rest crowd each other. In DFT's layers those groups do crowd each other. The assumption stands in for a real layer's defects and for reactions on top of it, so the groups' amounts can add up to more than a real face holds. One further run has a single group. Where a layer was calculated in two cells, and its lone fragment binds more strongly in the wider one than in the narrower, that gain is left out, as is any smaller repulsion."}, "checks_against_measurements": ["This model missed our pass mark against published processes (70% of each outcome right, and temperatures within 50 K, better than guessing their median and 75% in order). So did an earlier version, whose cases guided its changes. It ran at its own doses, on flat faces, and is fitted to no case, but wasn't built blind to any. Growth counted, self-limited or not, at any temperature that the paper tried, unless one foreign solid stayed favoured. The figures are rev-vdW-DF2's. Its new cases are too few for a pass. Of 6 processes that grew the metal, it grew it in 3, but all of those are just old cases with one more dose. In 6 that grew an oxide or a nitride, it grew no metal, but nothing else either. For 7 precursors, its temperatures of decomposition were a mean 219 K from the published ones (42% of the absolute temperature; +162 K with its sign), or 120 K (23%; +40 K) if their carbon can become graphite, against 85 K for guessing their median. Many of the published ones are only upper bounds, and one is disputed. On the old cases, which are no test of the changes, it grew the metal in 19 of the 24 that did (RPBE in 4, and rev-vdW-DF2 in 2 if every adsorbate crowds every other), and wrongly in 3 of the 11 that didn't. It was off by 78 K (16%; +58 K) in 18 lowest reported temperatures of growth, against 47 K for guessing, and by 267 K (50%; +255 K) in 8 of decomposition, or 126 K (24%; +37 K) with graphite, against 86 K. Temperatures outside 50 to 650 °C count as those ends, and without graphite 9 of the 15 precursors didn't decompose below 650 °C. Most of the processes that grew the metal burn the ligands of Ru, Rh or Ir, and none confirms the model's growth from a chloride, or of a silicide or an aluminide.", "Against the tabulated enthalpies of 26 whole reactions of 12 precursors (halides, carbonyls and RuO₄), for each molecule of precursor, the mean absolute error was 1.57 eV (47% of the mean size) in rev-vdW-DF2, 1.59 (47%) in r²SCAN+rVV10, 1.94 (57%) in optB88-vdW and 1.76 (52%) in RPBE. Every one was too far uphill in every method, so the methods' spread doesn't show this error. VASP repeated three of them in all but RPBE, and was a further 0.05 to 0.36 eV uphill (2% to 13% of the error). In rev-vdW-DF2, 93 differences between them of over 0.3 eV (5.1 on average) were 15% off, and 95% had the right sign. So rev-vdW-DF2 missed our pass mark (0.5 eV and 15%). For 3 that burn two precursors' ligands, the mean absolute error was 5.53 eV (8.9% of the mean size) in rev-vdW-DF2, 4.46 (7.1%) in r²SCAN+rVV10, 5.67 (9.1%) in optB88-vdW and 4.88 (7.8%) in RPBE. So rev-vdW-DF2 missed our pass mark (the same).", "Against 15 barriers of small molecules on Ru, Rh, Ir and NiAl, derived from measurements (three are those of functionals that match molecular beams, one of them RPBE), the mean absolute error was 0.41 eV (46% of the mean size) in rev-vdW-DF2, 0.50 (55%) in r²SCAN+rVV10, 0.35 (39%) in optB88-vdW and 0.16 (18%) in RPBE. On average rev-vdW-DF2 put the 7 from the gas 0.56 eV (77%) too low, the 5 splittings on the surface 0.29 eV (31%) too low and the 3 recombinations 0.28 eV (22%) too high. In rev-vdW-DF2, 29 differences between them of over 0.2 eV (0.87 on average) were 58% off, and 86% had the right sign. So rev-vdW-DF2 missed our pass mark (0.2 eV and 25%, with differences under 50% off and 85% right in sign). RPBE met it. Trends between faces are barely tested. No measured case had a halogen, a precursor or a large ligand, or was on Mo or a silicide.", "Against 9 binding energies of H, O and small molecules on Ru, Rh and Ir, derived from measurements, the mean absolute error was 0.33 eV (29% of the mean size) in rev-vdW-DF2, 0.49 (43%) in r²SCAN+rVV10, 0.33 (29%) in optB88-vdW and 0.29 (25%) in RPBE. In rev-vdW-DF2, all of them were too strong. RPBE's error is mostly that of NH₃ and two alkanes, which it binds too weakly or not at all. In rev-vdW-DF2, 7 differences between them of over 0.2 eV (0.61 on average) were 25% off, and 100% had the right sign. So rev-vdW-DF2 missed our pass mark (0.2 eV and 25%, with differences under 50% off and 85% right in sign). Trends between faces are barely tested. No measured case had a halogen, a precursor or a large ligand, or was on Mo or a compound."], "this_network": {"fragments": 53, "steps": {"with a saddle": 85, "with an estimated top": 3}, "layers": 12}, "how_steps_are_given": "Each functional's list is the reaction energy and the barrier (electronic, in eV), and log10 of the rate constant per second at 200, 300 and 400 °C. All are for the bare face, and count from reactants that lie apart, so crowding changes them. A rate is the constant times each reactant's coverage, and a landing's is for one site at its dose's pressure. The bonds and the prefactor are rev-vdW-DF2's, and the prefactor goes with the electronic barrier at 300 °C. The lists of fastest steps rank only scissions, chosen transfers and desorption, and not additions or most other reverse steps, which may be faster.", "cycle": {"simulation": "rev-vdW-DF2's at 375 °C", "outcome": "self-limited growth", "its last cycle's balance for each Ir atom, to two figures, without traces but with side reactions, which an endless supply of gas can make huge": "Ir(acac)3(g) + 600000 HCOOH(g) → Ir(s) + 590000 CO2(g) + 5600 CO(g) + 590000 H2(g) + 5600 H2O(g)", "route": "One closed route along that cycle's net flows, for one unit of Ir. Others run beside it, so its net reaction needn't be the balance.", "net": {"reaction": "Ir(acac)3(g) + 9 HCOOH(g) → Ir(s) + 24 CO(g) + 39/2 H2(g)", "electronic energy, and free energy at 200, 300 and 400 °C with each gas at 1 bar, in eV": {"rev-vdW-DF2": [31.05, 3.25, -6.15], "r²SCAN+rVV10": [34.09, 6.29, 1.6, -3.11], "optB88-vdW": [29.33, 1.53, -3.16, -7.87], "RPBE": [25.8, -2.0, -6.69, -11.4]}, "by_other_methods": {"about": "Enthalpy at 298 K, partly from measurement. The gases and the solid's free atoms are in each method, in Gaussians, with rev-vdW-DF2's vibrations. The atoms condense by their elements' measured enthalpies of sublimation (CRC Handbook, 2000), and a compound forms from its elements in rev-vdW-DF2. It has no spin–orbit coupling, whose lowering of a heavy atom would put deposition further downhill. No rate or simulation uses it. Against the tabulated enthalpies of 12 reductions of gaseous halides and oxides by H₂, the mean absolute error was 0.46 eV (20% of the mean size) in ωB97M-V, 0.55 (23%) in ωB97M(2) and 0.35 (15%) in CCSD(T). So ωB97M-V missed our pass mark (0.5 eV and 15%). On the 26 reactions by which the slabs' methods were checked, the mean absolute error was 0.72 eV (21% of the mean size) in ωB97M-V, 0.85 (25%) in ωB97M(2) and 0.32 (9.4%) in CCSD(T). On the 3 that burn ligands, the mean absolute error was 1.68 eV (2.7% of the mean size) in ωB97M-V, 1.68 (2.7%) in ωB97M(2) and 0.32 (2.1%) in CCSD(T) (on the 1 that gave a value). No scored case had Rh or Ir.", "enthalpy_at_25_°C_eV": {"ωB97M-V": 20.17, "ωB97M(2)": 19.85}}}, "doses": [{"dose": "Ir(acac)3", "sum": "Ir(acac)3(g) → Ir(s) + 6 CO(g) + 15/2 H2(g) + 6 CH* + 3 C*", "steps": [{"step": "Ir(acac)3(g) → Ir(acac)3*", "rev-vdW-DF2": [-2.22, 0.0, 3.6, 3.5, 3.5], "r²SCAN+rVV10": [-3.06, 0.0, 3.6, 3.5, 3.5], "optB88-vdW": [-2.22, 0.0, 3.6, 3.5, 3.5], "RPBE": [1.53, 1.53, -22.2, -19.4, -17.3]}, {"step": "Ir(acac)3* → Ir(CH3C(O)CC(CH3)O)(acac)2* + H*", "rev-vdW-DF2": [-0.91, 0.5, 9.5, 10.2, 10.7], "r²SCAN+rVV10": [-1.14, 0.5, 9.6, 10.3, 10.8], "optB88-vdW": [-0.9, 0.57, 8.8, 9.6, 10.2], "RPBE": [0.07, 0.55, 9.0, 9.8, 10.4], "bonds_at_the_saddle": "C–H 1.54 Å", "log10_prefactor": 14.6}, {"step": "Ir(CH3C(O)CC(CH3)O)(acac)2* → Ir(acac)2* + CH3C(O)CC(CH3)O*", "rev-vdW-DF2": [-0.49, 0.66, 6.4, 7.6, 8.5], "r²SCAN+rVV10": [-0.49, 0.75, 5.4, 6.8, 7.8], "optB88-vdW": [-0.45, 0.67, 6.3, 7.6, 8.4], "RPBE": [-1.0, 0.49, 8.2, 9.1, 9.8], "bonds_at_the_saddle": "Ir–O 3.27 Å", "log10_prefactor": 13.4}, {"step": "Ir(acac)2* → Ir(CH3C(O)CC(CH3)O)(acac)* + H*", "rev-vdW-DF2": [-0.8, 0.57, 8.1, 8.8, 9.3], "r²SCAN+rVV10": [-0.83, 0.56, 8.3, 8.9, 9.4], "optB88-vdW": [-0.54, 0.87, 5.0, 6.2, 7.1], "RPBE": [-0.56, 1.08, 2.8, 4.4, 5.5], "bonds_at_the_saddle": "C–H 1.50 Å", "log10_prefactor": 13.9}, {"step": "Ir(CH3C(O)CC(CH3)O)(acac)* → Ir(acac)* + CH3C(O)CC(CH3)O*", "rev-vdW-DF2": [0.24, 0.96, 4.0, 5.8, 7.1], "r²SCAN+rVV10": [0.2, 0.96, 4.0, 5.8, 7.1], "optB88-vdW": [0.21, 0.89, 4.7, 6.5, 7.6], "RPBE": [-0.28, 0.7, 6.8, 8.2, 9.1], "bonds_at_the_saddle": "Ir–O 2.69 Å", "log10_prefactor": 14.3}, {"step": "Ir(acac)* → Ir(CH3C(O)CC(CH3)O)* + H*", "rev-vdW-DF2": [-0.18, 0.9, 5.1, 6.5, 7.6], "r²SCAN+rVV10": [-0.25, 0.91, 4.9, 6.4, 7.5], "optB88-vdW": [-0.1, 0.95, 4.4, 6.0, 7.2], "RPBE": [0.08, 1.09, 3.0, 4.9, 6.1], "bonds_at_the_saddle": "C–H 1.50 Å", "log10_prefactor": 14.4}, {"step": "Ir(CH3C(O)CC(CH3)O)* → Ir* + CH3C(O)CC(CH3)O*", "rev-vdW-DF2": [0.32, 0.93, 3.7, 5.5, 6.7], "r²SCAN+rVV10": [0.33, 0.97, 3.3, 5.1, 6.4], "optB88-vdW": [0.27, 0.83, 4.8, 6.3, 7.4], "RPBE": [0.18, 0.78, 5.3, 6.7, 7.8], "bonds_at_the_saddle": "Ir–O 2.68 Å", "log10_prefactor": 13.6}, {"step": "CH3C(O)CC(CH3)O* → CH3C(C)O* + CH3CO*", "times": "3", "rev-vdW-DF2": [-0.19, 0.73, 5.0, 6.3, 7.1], "r²SCAN+rVV10": [-0.17, 0.74, 4.9, 6.2, 7.1], "optB88-vdW": [-0.17, 0.83, 4.0, 5.4, 6.4], "RPBE": [-0.48, 0.88, 3.5, 5.0, 6.0], "bonds_at_the_saddle": "C–C 1.90 Å", "log10_prefactor": 12.7}, {"step": "CH3C(C)O* → CH3CO* + C*", "times": "3", "rev-vdW-DF2": [-0.16, 0.63, 5.1, 6.3, 7.0], "r²SCAN+rVV10": [-0.36, 0.52, 6.3, 7.2, 7.8], "optB88-vdW": [-0.11, 0.71, 4.3, 5.6, 6.5], "RPBE": [0.12, 0.95, 1.7, 3.4, 4.6], "bonds_at_the_saddle": "C–C 1.96 Å", "log10_prefactor": 11.8}, {"step": "CH3CO* → CH2CO* + H*", "times": "6", "rev-vdW-DF2": [0.23, 0.95, 3.2, 4.7, 5.8], "r²SCAN+rVV10": [0.11, 0.88, 3.9, 5.4, 6.4], "optB88-vdW": [0.33, 1.08, 1.8, 3.5, 4.8], "RPBE": [0.49, 1.19, 0.6, 2.6, 4.0], "bonds_at_the_saddle": "C–H 1.48 Å", "log10_prefactor": 13.1}, {"step": "CH2CO* → CHCO* + H*", "times": "6", "rev-vdW-DF2": [-0.23, 0.38, 10.8, 11.3, 11.7], "r²SCAN+rVV10": [-0.17, 0.45, 10.1, 10.7, 11.2], "optB88-vdW": [-0.22, 0.42, 10.3, 10.9, 11.4], "RPBE": [-0.35, 0.26, 12.1, 12.4, 12.6], "bonds_at_the_saddle": "C–H 1.43 Å", "log10_prefactor": 14.7}, {"step": "CHCO* → CO* + CH*", "times": "6", "rev-vdW-DF2": [-1.31, 0.41, 9.4, 10.1, 10.6], "r²SCAN+rVV10": [-1.49, 0.37, 9.9, 10.5, 10.9], "optB88-vdW": [-1.3, 0.44, 9.2, 9.9, 10.4], "RPBE": [-1.37, 0.39, 9.6, 10.3, 10.8], "bonds_at_the_saddle": "C–C 1.66 Å", "log10_prefactor": 13.7}, {"step": "CO* → CO(g)", "times": "6", "rev-vdW-DF2": [2.18, 2.18, -6.5, -2.7, 0.0], "r²SCAN+rVV10": [2.43, 2.43, -9.2, -4.8, -1.8], "optB88-vdW": [2.13, 2.13, -6.0, -2.3, 0.4], "RPBE": [1.8, 1.8, -2.5, 0.7, 2.9], "log10_prefactor": 16.5}, {"step": "2 H* → H2*", "times": "15/2", "rev-vdW-DF2": [0.96, 1.01, 4.0, 6.0, 7.3], "r²SCAN+rVV10": [1.18, 1.19, 2.2, 4.4, 6.0], "optB88-vdW": [0.88, 0.95, 4.7, 6.5, 7.8], "RPBE": [0.77, 0.93, 4.9, 6.7, 7.9], "bonds_at_the_saddle": "H–H 0.76 Å", "log10_prefactor": 14.9}, {"step": "H2* → H2(g)", "times": "15/2", "rev-vdW-DF2": [0.05, 0.05, 11.1, 11.0, 11.0], "r²SCAN+rVV10": [0.06, 0.06, 11.0, 10.9, 10.9], "optB88-vdW": [0.06, 0.06, 11.0, 10.9, 10.9], "RPBE": [-0.02, 0.0, 11.8, 11.6, 11.5], "log10_prefactor": 11.4}, {"step": "Ir* → Ir(s)", "reaction_energy_eV": {"rev-vdW-DF2": -1.83, "r²SCAN+rVV10": -1.93, "optB88-vdW": -1.73, "RPBE": -1.72}}]}, {"dose": "HCOOH", "sum": "9 HCOOH(g) + 6 CH* + 3 C* → 18 CO(g) + 12 H2(g)", "steps": [{"step": "HCOOH(g) → HCOOH*", "times": "9", "rev-vdW-DF2": [-0.74, 0.0, 5.1, 5.0, 5.0], "r²SCAN+rVV10": [-0.96, 0.0, 5.1, 5.0, 5.0], "optB88-vdW": [-0.75, 0.0, 5.1, 5.0, 5.0], "RPBE": [-0.06, 0.0, 1.6, 1.7, 1.7]}, {"step": "HCOOH* → HCO* + OH*", "times": "9", "rev-vdW-DF2": [0.11, 0.39, 7.9, 8.6, 9.0], "r²SCAN+rVV10": [0.0, 0.32, 8.6, 9.2, 9.6], "optB88-vdW": [0.12, 0.39, 7.9, 8.5, 9.0], "RPBE": [0.38, 0.68, 4.8, 6.0, 6.9], "bonds_at_the_saddle": "C–O 1.95 Å", "log10_prefactor": 12.0}, {"step": "HCO* → CO* + H*", "times": "18", "rev-vdW-DF2": [-1.07, 0.51, 8.8, 9.6, 10.2], "r²SCAN+rVV10": [-1.16, 0.61, 7.7, 8.8, 9.5], "optB88-vdW": [-1.07, 0.5, 8.9, 9.7, 10.3], "RPBE": [-1.24, 0.36, 10.4, 10.9, 11.3], "bonds_at_the_saddle": "C–H 1.18 Å", "log10_prefactor": 14.1}, {"step": "CO* → CO(g)", "times": "18", "values": "as above"}, {"step": "CH* + OH* → CHOH*", "times": "9", "rev-vdW-DF2": [0.32, 0.92, 3.3, 5.1, 6.3], "r²SCAN+rVV10": [0.46, 1.02, 2.3, 4.2, 5.5], "optB88-vdW": [0.25, 0.87, 3.8, 5.5, 6.6], "RPBE": [0.06, 0.84, 4.1, 5.7, 6.8], "bonds_at_the_saddle": "C–O 2.06 Å", "log10_prefactor": 13.1}, {"step": "CHOH* → HCO* + H*", "times": "9", "rev-vdW-DF2": [-0.3, 0.39, 10.2, 10.6, 11.0], "r²SCAN+rVV10": [-0.4, 0.44, 9.7, 10.2, 10.6], "optB88-vdW": [-0.29, 0.4, 10.1, 10.6, 10.9], "RPBE": [-0.14, 0.45, 9.6, 10.1, 10.5], "bonds_at_the_saddle": "O–H 1.40 Å", "log10_prefactor": 14.1}, {"step": "C* + H* → CH*", "times": "3", "rev-vdW-DF2": [-0.47, 0.63, 6.5, 7.6, 8.4], "r²SCAN+rVV10": [-0.37, 0.68, 6.0, 7.2, 8.1], "optB88-vdW": [-0.5, 0.66, 6.2, 7.3, 8.2], "RPBE": [-0.54, 0.62, 6.6, 7.7, 8.5], "bonds_at_the_saddle": "C–H 1.53 Å", "log10_prefactor": 13.2}, {"step": "2 H* → H2*", "times": "12", "values": "as above"}, {"step": "H2* → H2(g)", "times": "12", "values": "as above"}]}]}, "competing_reactions": {"fastest_steps_of_each_reactant_and_ligand": {"Ir(acac)3*": [{"step": "Ir(acac)3* → Ir(CH3C(O)CC(CH3)O)(acac)2* + H*", "values": "as above"}, {"step": "Ir(acac)3* → Ir(acac)3(g)", "rev-vdW-DF2": [2.22, 2.22, -1.2, 3.0, 5.9], "r²SCAN+rVV10": [3.06, 3.06, -10.1, -4.4, -0.3], "optB88-vdW": [2.22, 2.22, -1.2, 3.0, 5.9], "RPBE": [-1.53, 0.0, 13.0, 13.1, 13.1], "log10_prefactor": 22.5}, {"step": "Ir(acac)3* + H* → Ir(acac)2* + Hacac*", "note": "Its top isn't a converged saddle, but is held where a learned potential's was.", "rev-vdW-DF2": [-0.9, -0.5, 2.1, 3.9], "r²SCAN+rVV10": [-1.02, -0.5, 2.0, 3.8], "optB88-vdW": [-0.87, 1.56, -1.8, 1.0, 2.9], "RPBE": [-0.32, 2.11, -7.6, -3.8, -1.2], "log10_prefactor": 14.7}], "HCOOH*": [{"step": "acac* + HCOOH* → Hacac* + HCOO*", "rev-vdW-DF2": [-0.51, 0.07, 12.2, 12.2, 12.2], "r²SCAN+rVV10": [-0.66, 0.07, 12.3, 12.3, 12.3], "optB88-vdW": [-0.51, 0.04, 12.6, 12.5, 12.5], "RPBE": [-0.28, 0.16, 11.2, 11.4, 11.5], "bonds_at_the_saddle": "O–H 1.17 Å, O–H 1.25 Å", "log10_prefactor": 12.9}, {"step": "HCOOH* → HCOO* + H*", "rev-vdW-DF2": [-0.62, 0.39, 10.0, 10.5, 10.9], "r²SCAN+rVV10": [-0.78, 0.41, 9.8, 10.3, 10.7], "optB88-vdW": [-0.63, 0.37, 10.2, 10.7, 11.0], "RPBE": [-0.43, 0.43, 9.6, 10.2, 10.6], "bonds_at_the_saddle": "O–H 1.61 Å", "log10_prefactor": 14.0}, {"step": "HCOOH* → HCOOH(g)", "rev-vdW-DF2": [0.74, 0.74, 9.2, 10.4, 11.3], "r²SCAN+rVV10": [0.96, 0.96, 6.8, 8.5, 9.6], "optB88-vdW": [0.75, 0.75, 9.0, 10.3, 11.2], "RPBE": [0.06, 0.06, 13.0, 13.1, 13.1], "log10_prefactor": 16.9}], "acac*": [{"step": "acac* + HCOOH* → Hacac* + HCOO*", "values": "as above"}, {"step": "acac* → CH3C(O)CC(CH3)O* + H*", "rev-vdW-DF2": [-0.39, 0.5, 9.4, 10.2, 10.7], "r²SCAN+rVV10": [-0.48, 0.52, 9.2, 10.0, 10.5], "optB88-vdW": [-0.36, 0.51, 9.2, 10.0, 10.6], "RPBE": [-0.46, 0.32, 11.2, 11.7, 12.0], "bonds_at_the_saddle": "C–H 1.48 Å", "log10_prefactor": 14.5}, {"step": "acac* → CH3C(CH)O* + CH3CO*", "rev-vdW-DF2": [-0.71, 0.39, 9.1, 9.8, 10.3], "r²SCAN+rVV10": [-0.8, 0.41, 9.0, 9.7, 10.2], "optB88-vdW": [-0.7, 0.37, 9.3, 10.0, 10.4], "RPBE": [-0.94, 0.36, 9.5, 10.1, 10.6], "bonds_at_the_saddle": "C–C 2.10 Å", "log10_prefactor": 13.2}]}, "the_precursor_alone": {"about": "One dose and purge of the precursor on the clean face at 400 °C, in rev-vdW-DF2's simulation.", "gases_given_off_less_taken_up_per_nm2": {"H2(g)": 4.9, "CO(g)": 2.9, "Ir(acac)3(g)": -0.48}, "left_on_each_nm2": {"C*": 4.0, "CH*": 0.16}, "one_of_its_routes": "Ir(acac)3(g) → Ir(s) + 6 CO(g) + 21/2 H2(g) + 9 C*", "steps": [{"step": "Ir(acac)3(g) → Ir(acac)3*", "values": "as above"}, {"step": "Ir(acac)3* → Ir(CH3C(O)CC(CH3)O)(acac)2* + H*", "values": "as above"}, {"step": "Ir(CH3C(O)CC(CH3)O)(acac)2* → Ir(acac)2* + CH3C(O)CC(CH3)O*", "values": "as above"}, {"step": "Ir(acac)2* → Ir(CH3C(O)CC(CH3)O)(acac)* + H*", "values": "as above"}, {"step": "Ir(CH3C(O)CC(CH3)O)(acac)* → Ir(acac)* + CH3C(O)CC(CH3)O*", "values": "as above"}, {"step": "Ir(acac)* → Ir(CH3C(O)CC(CH3)O)* + H*", "values": "as above"}, {"step": "Ir(CH3C(O)CC(CH3)O)* → Ir* + CH3C(O)CC(CH3)O*", "values": "as above"}, {"step": "CH3C(O)CC(CH3)O* → CH3C(C)O* + CH3CO*", "times": "3", "values": "as above"}, {"step": "CH3C(C)O* → CH3CO* + C*", "times": "3", "values": "as above"}, {"step": "CH3CO* → CH2CO* + H*", "times": "6", "values": "as above"}, {"step": "CH2CO* → CHCO* + H*", "times": "6", "values": "as above"}, {"step": "CHCO* → CO* + CH*", "times": "6", "values": "as above"}, {"step": "CO* → CO(g)", "times": "6", "values": "as above"}, {"step": "CH* → C* + H*", "times": "6", "rev-vdW-DF2": [0.47, 1.1, 2.6, 4.5, 5.8], "r²SCAN+rVV10": [0.37, 1.05, 3.2, 4.9, 6.2], "optB88-vdW": [0.5, 1.17, 1.9, 3.9, 5.3], "RPBE": [0.54, 1.17, 1.9, 3.9, 5.3], "bonds_at_the_saddle": "C–H 1.53 Å", "log10_prefactor": 14.2}, {"step": "2 H* → H2*", "times": "21/2", "values": "as above"}, {"step": "H2* → H2(g)", "times": "21/2", "values": "as above"}, {"step": "Ir* → Ir(s)", "values": "as above"}]}, "by_thermodynamics": {"about": "Each reactant's most favourable overall reaction by itself or with the film, whatever its rate, among the calculated solids and this network's gases, by rev-vdW-DF2's free energy at 300 °C.", "Ir(acac)3": {"reaction": "Ir(acac)3(g) → Ir(s) + 27/4 C(s) + 3 CO2(g) + 21/4 CH4(g)", "electronic energy, and free energy at 200, 300 and 400 °C with each gas at 1 bar, in eV": {"rev-vdW-DF2": [-4.68, -9.81, -10.78, -11.72], "r²SCAN+rVV10": [-4.52, -9.65, -10.61, -11.55], "optB88-vdW": [-4.56, -9.69, -10.65, -11.59], "RPBE": [-5.51, -10.64, -11.61, -12.55]}, "agreement": "The functionals agree on the sign at 300 °C, where they differ by up to 1.00 eV, or 9% of its mean size."}, "HCOOH": {"reaction": "HCOOH(g) → 3/4 CO2(g) + 1/4 CH4(g) + 1/2 H2O(g)", "electronic energy, and free energy at 200, 300 and 400 °C with each gas at 1 bar, in eV": {"rev-vdW-DF2": [-0.48, -0.78, -0.84, -0.9], "r²SCAN+rVV10": [-0.51, -0.81, -0.87, -0.93], "optB88-vdW": [-0.5, -0.8, -0.86, -0.92], "RPBE": [-0.62, -0.92, -0.98, -1.04]}, "agreement": "The functionals agree on the sign at 300 °C, where they differ by up to 0.14 eV, or 16% of its mean size."}}, "decomposition_in_the_gas": {"method": "Single points in Gaussian bases in our DFT code, on PBE0-D3(BJ) structures, for the single steps that a search with the learned potential OrbMol-v2 found likeliest. Saddles have transition-state theory's rates, and bonds that break without one a ceiling, from rejoining at every collision. The rates are for 10 Pa of the vapour in 100 Pa of N2, and are forward ones alone, so less is lost where the products rejoin. Surfaces, chains and routes of several steps aren't counted, and can be far faster. Against 5 measured rates of silanes' and aluminium alkyls' eliminations at high pressure, the rates were off by a mean factor of 18.1 in ωB97M-V, 19.8 in PBE0-D3(BJ) and 86.0 in r²SCAN-D4. As free-energy barriers, in ωB97M-V, 8 differences between them of over 0.2 eV (0.68 on average) were 29% off, and 100% had the right sign. So ωB97M-V missed our pass mark (tenfold, with differences under 50% off and 85% right in sign). No transition metal's rate was checked, nor the slowing at low pressure. These rates aren't in the simulation.", "Ir(acac)3": {"fastest_at_400_°C": "Ir(acac)3 → Ir(acac)2 + acac", "log10 of a ceiling on the calculated channels' forward rate per second at 200, 300 and 400 °C": {"ωB97M-V": [-12.3, -6.2, -2.0], "PBE0-D3(BJ)": [-11.5, -5.6, -1.4], "r²SCAN-D4": [-12.6, -6.5, -2.2], "ωB97M(2)": [-14.3, -7.9, -3.4]}}, "HCOOH": {"fastest_at_400_°C": "HCOOH → H2O + CO", "log10 of the calculated channels' forward rate per second at 200, 300 and 400 °C": {"ωB97M-V": [-18.4, -13.1, -9.4], "PBE0-D3(BJ)": [-18.0, -12.8, -9.1], "r²SCAN-D4": [-16.7, -11.7, -8.2], "ωB97M(2)": [-18.3, -13.0, -9.3], "CCSD(T)": [-18.4, -13.1, -9.3]}}}}, "simulated_growth": {"about": "Simulated every 25 °C. Growth is the metal's atoms a nm² in the last cycle, and counts from 0.15. It's unlimited, as in chemical vapour deposition, if it's over 30 or if a dose of the precursor by itself still deposits over a quarter as much after 200 to 1,900 s of it, on the shared steps, which lack any traps or routes that this cycle's add. That deposit may then still be changing, by tenfold or more. What one reactant deposits otherwise is named at about that share, and etching is a net loss of the metal. Such rates assume an endless supply of gas. Self-limited growth needn't be saturated, since the cycle may clear the residues that stop a reactant by itself. A window is where growth is self-limited, the metal's share of the deposit is within 9 at.% of the film's, the precursor doesn't go on depositing with its residues, and no foreign solid is named. One is named only if it's favoured at the end of every dose (in unlimited growth, of the precursor's), among the elements and the incomplete set of compounds, nearly all binary, that were calculated. The face also has to hold over one atom a nm² of each of its foreign elements, even if only in whole ligands, so a solid may be favoured within a window too. Of several, the one that gains most for each of its atoms is named, though another may be more stable. All four functionals put every checked deposition from a halide, a carbonyl or RuO4 too far uphill, by about half of its enthalpy's mean size, so a lack of growth, or etching, may be false even where they agree.", "doubt": "The precursor's carbon has no sink in the model's main runs, so any that stays shuts the face, and limits the growth by assumption. A lack of deposition by the precursor alone, or a window's upper end, is therefore no sign that it's stable. In the other limit, if its carbon can also become graphite with no barrier, which may be too easy, the precursor alone first goes on depositing at 225 °C in rev-vdW-DF2. Only bare C atoms and chains become graphite, so any other fragments can jam the face, and delay that by over 100 K.", "rev-vdW-DF2": {"outcomes": {"50 to 250 °C": "no growth of Ir, with solid C favoured", "275 to 325 °C": "self-limited growth, with solid C favoured", "350 to 650 °C": "self-limited growth"}, "°C": [100, 150, 200, 250, 300, 350, 400], "Ir in a cycle": [0, 0, 0, 0.12, 0.54, 0.53, 0.48], "Ir from the precursor alone, with no sink for its carbon": [0, 0, 0, 0, 0, 0, 0], "Ir from the precursor alone, if its residues can form solids, and its carbon graphite, with no barrier": [0, 0, 0.04, 0.46, 3.3, 21, 100], "C left in broken ligands by its first dose": [14, 13, 11, 7.3, 5.6, 4.8, 4.3], "at_250_°C_where_the_cycles_give_no_growth": {"left_on_each_nm2": {"CH*": 2.7, "CO*": 2.3, "C*": 0.72}, "most_limiting_step": "CO* → CO(g), in the dose and purge of HCOOH. Its barrier on the bare face is 2.18 eV. Made ten times faster both ways, it raises the growth a few cycles later from 0.12 to 0.24, the most of 34 tried that pile up no residue. Over the last 20 of 200 more cycles the mean growth is 0.24 with that haste, and 0.12 without."}}, "r²SCAN+rVV10": {"outcomes": {"50 to 275 °C": "no growth of Ir, with solid C favoured", "300 to 425 °C": "self-limited growth, with solid C favoured", "450 to 650 °C": "self-limited growth"}, "°C": [100, 150, 200, 250, 300, 350, 400], "Ir in a cycle": [0, 0, 0, 0.042, 0.38, 0.82, 0.73], "Ir from the precursor alone, with no sink for its carbon": [0, 0, 0, 0, 0, 0, 0], "Ir from the precursor alone, if its residues can form solids, and its carbon graphite, with no barrier": [0, 0, 0.011, 0.15, 1.3, 10, 66], "C left in broken ligands by its first dose": [14, 14, 11, 8.3, 7.1, 7.4, 6.6], "at_275_°C_where_the_cycles_give_no_growth": {"left_on_each_nm2": {"CO*": 3.7, "CH*": 3.0, "C*": 0.51, "CCO*": 0.083}, "most_limiting_step": "CO* → CO(g), in the dose and purge of HCOOH. Its barrier on the bare face is 2.43 eV. Made ten times faster both ways, it raises the growth a few cycles later from 0.14 to 0.39, the most of 36 tried that pile up no residue. Over the last 20 of 200 more cycles the mean growth is 0.39 with that haste, and 0.14 without."}}, "optB88-vdW": {"outcomes": {"50 to 225 °C": "no growth of Ir, with solid C favoured", "250 to 300 °C": "self-limited growth, with solid C favoured", "325 to 650 °C": "self-limited growth"}, "°C": [100, 150, 200, 250, 300, 350, 400], "Ir in a cycle": [0, 0, 0.015, 0.27, 0.61, 0.52, 0.47], "Ir from the precursor alone, with no sink for its carbon": [0, 0, 0, 0, 0, 0, 0], "Ir from the precursor alone, if its residues can form solids, and its carbon graphite, with no barrier": [0, 0, 0.055, 0.58, 4.2, 26, 120], "C left in broken ligands by its first dose": [14, 13, 12, 9.1, 7.1, 5.4, 4.2], "at_225_°C_where_the_cycles_give_no_growth": {"left_on_each_nm2": {"CH*": 4.1, "CO*": 1.6, "C*": 0.35, "O*": 0.066}, "most_limiting_step": "CH2CH* + H* → C2H4*, in the dose and purge of HCOOH. Its barrier on the bare face is 0.48 eV. Made ten times faster both ways, it raises the growth a few cycles later from 0.085 to 0.23, the most of 36 tried that pile up no residue. Over the last 20 of 200 more cycles the mean growth is 0.23 with that haste, and 0.085 without."}}, "RPBE": {"outcomes": {"50 to 650 °C": "no growth of Ir"}, "°C": [100, 150, 200, 250, 300, 350, 400], "Ir in a cycle": [0, 0, 0, 0, 0, 0, 0], "Ir from the precursor alone, with no sink for its carbon": [0, 0, 0, 0, 0, 0, 0], "Ir from the precursor alone, if its residues can form solids, and its carbon graphite, with no barrier": [0, 0, 0, 0, 0, 0, 0], "C left in broken ligands by its first dose": [0, 0, 0, 0, 0, 0, 0], "at_400_°C_where_the_cycles_give_no_growth": {"left_on_each_nm2": {}}}, "rev-vdW-DF2, if every adsorbate crowds every other": {"50 to 225 °C": "no growth of Ir, with solid C favoured", "250 to 300 °C": "self-limited growth, with solid C favoured", "325 to 650 °C": "self-limited growth"}}, "one_simulated_cycle": {"about": "Cycle 3 of rev-vdW-DF2's simulation at 375 °C, on each nm². Only the largest amounts are given.", "doses": [{"dose": "Ir(acac)3", "gases_given_off_less_taken_up": {"H2(g)": 5.0, "CO(g)": 3.7, "Ir(acac)3(g)": -0.5}, "left_after_its_purge": {"C*": 3.9, "CH*": 0.47}}, {"dose": "HCOOH", "gases_given_off_less_taken_up": {"HCOOH(g)": -300000, "H2(g)": 300000, "CO2(g)": 300000, "CO(g)": 2800, "H2O(g)": 2800}, "left_after_its_purge": {"CO*": 0.75}}]}, "simulated_window_up_to_400_°C": {"rev-vdW-DF2": "350 to 400 °C", "r²SCAN+rVV10": "none", "optB88-vdW": "325 to 400 °C", "RPBE": "none", "agreement": "The functionals disagree on whether there is one.", "rev-vdW-DF2, if every adsorbate crowds every other": "325 to 400 °C", "what the precursor's own deposition leaves of each window if its carbon can also become graphite with no barrier": {"rev-vdW-DF2": "none", "optB88-vdW": "none"}, "caveat": "Within rev-vdW-DF2's window, a long dose of the precursor by itself favours solid C. It might go on decomposing on that solid, which the model can't show, so a real window may end far lower.", "solids_within_a_cycle": "At 375 °C rev-vdW-DF2 favours solid C after Ir(acac)3, by 0.92 eV an atom. The model keeps such atoms on top, for another dose to remove, so a real film may be less pure, or that solid.", "self-limited growth, without the window's other conditions": {"rev-vdW-DF2": "275 to 400 °C", "r²SCAN+rVV10": "300 to 400 °C", "optB88-vdW": "250 to 400 °C", "RPBE": "none"}}}